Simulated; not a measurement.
{"formula": "LaAu4Zn2", "space_group": "I4/mmm", "property": "electric field gradients and quadrupole couplings", "method": {"name": "r²SCAN", "program": "dft", "known_error": "These runs use's own PAW data, which differ from the ground state's."}, "notes": ["The gradients are for atoms at rest. Vzz is the tensor's principal value of largest size. A coupling is the size of eQVzz/h, for the isotope's tabulated quadrupole moment Q (Stone, IAEA, INDC(NDS)-0833, 2021).", "Spin–orbit coupling is left out, which can move the gradients at and beside Au. In our tests it moved some heavy elements' by next to nothing, and Bi's in Bi₂Se₃ by over half."], "caution": "Some of these results are doubtful; see the notes after them.", "values": {"sites": {"La": {"Vzz_1e21_V_per_m2": -2.66, "asymmetry": 0.0, "isotope": "139La", "quadrupole_coupling_size_MHz": 13.2, "highest_NQR_line_MHz": 2.84}, "Au": {"Vzz_1e21_V_per_m2": 14.7, "asymmetry": 0.41, "Vzz_axis": "at right angles to c (towards a neighbouring La)", "isotope": "197Au", "quadrupole_coupling_size_MHz": 195, "highest_NQR_line_MHz": 100}, "Zn": {"Vzz_1e21_V_per_m2": null}}}, "structure": {"cell": {"a": 7.039, "c": 5.374}, "sites": [["La", "2a", 0, 0, 0], ["Au", "8h", 0.3019, 0.3019, 0], ["Zn", "4d", 0, 0.5, 0.25]], "relaxed_in": "r²SCAN", "starting_structure": "a calculated one from the Alexandria database"}, "ground_state": {"method": "r²SCAN", "program": "dft", "energy_above_hull_meV_per_atom": 0, "magnetic_order": "none"}, "notes_on_the_results": {"notes": ["In 10²¹ V/m², Vzz comes out as +0.02 (asymmetry 0.00) at Zn. That isn't given as a value, since it changes much with the k-points.", "By Löwdin's projections in the DFT code, Au's d orbitals hold 9.70 electrons, and dxy + dx²−y² − (dxz + dyz)/2 − dz² is +0.03, with z along the axis of Vzz. These counts move charge from anions to cations, so they compare only between sites with like neighbours, and to about 0.03 electron. A positive imbalance makes Vzz more positive, but uneven p orbitals, which aren't counted, often outweigh it.", "The gradient at Au is less sure than the known error says. Those of linear gold(I) were 11 to 38% too small, and those of square-planar gold(III) up to 1.9 mm/s off, most of all where the measured one is near zero.", "At La, a coarser mesh of k-points may change the gradient by up to a quarter, or by 0.04 × 10²¹ V/m² where it is small."]}, "run_times": {"this_property": ["r²SCAN single point with electric field gradients (7 atoms, 2,880 k-points): 39 s on 4 vCPUs (Intel Xeon).", "r²SCAN single point with electric field gradients on a coarser k-mesh as a check (7 atoms, 1,536 k-points): 18 s on 4 vCPUs (Intel Xeon).", "r²SCAN single point (7 atoms, 9×9×9 k-mesh): 18 s on 4 vCPUs (AMD EPYC).", "Together these used 5.0 vCPU-minutes."]}}